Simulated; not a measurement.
{"formula": "C6H16B10", "space_group": "P-1", "property": "effective masses", "method": {"name": "r²SCAN+rVV10 without spin–orbit coupling or phonons, as the bare bands' conductivity masses, averaged over each edge's carriers at 300 K", "program": "The DFT code and BoltzTraP2 26.3.1"}, "notes": ["A carrier's mass is the harmonic mean over directions.", "The distance to the next band is the least at one k-point, among the states within 0.1 eV of the edge.", "A density-of-states mass gives the effective density of states at 300 K, and can lie under the conductivity mass where a band isn't parabolic.", "Values are capped at 50 mₑ. A heavier mass is only rough, and the interpolation's noise can make it far too light.", "Coordinates of k are in the reciprocal axes of the conventional cell.", "The remaining notes are on the crystal's structure and ground state.", "In a crystal of molecules, the gap in r²SCAN+rVV10 was typically 35 to 45% narrower than by G₀W₀ in our tests."], "caution": "Some of these results are doubtful; see the notes after them.", "structure": {"cell": {"a": 6.937, "b": 7.784, "c": 11.476, "alpha": 75.28, "beta": 85.73, "gamma": 69.1}, "sites": [["C", "2i", 0.015, 0.2699, 0.1756], ["C", "2i", 0.0514, 0.3609, 0.2511], ["C", "2i", 0.1343, 0.6571, 0.927], ["C", "2i", 0.1532, 0.0661, 0.2059], ["C", "2i", 0.217, 0.2423, 0.3455], ["C", "2i", 0.2914, 0.0463, 0.321], ["H", "2i", 0.0307, 0.4903, 0.7533], ["H", "2i", 0.0479, -0.0256, 0.6078], ["H", "2i", 0.0573, 0.1215, 0.8226], ["H", "2i", 0.055, 0.6803, 1.0107], ["H", "2i", 0.1574, 0.2378, 0.4368], ["H", "2i", 0.1656, 0.592, 0.411], ["H", "2i", 0.2206, 0.5062, 0.9388], ["H", "2i", 0.2438, 0.7323, 0.9128], ["H", "2i", 0.2546, 0.977, 0.0111], ["H", "2i", 0.3434, 0.297, 0.3384], ["H", "2i", 0.3119, 0.2447, 0.8677], ["H", "2i", 0.3289, 0.0815, 0.6442], ["H", "2i", 0.3588, 0.8199, 0.5223], ["H", "2i", 0.369, 0.5611, 0.1659], ["H", "2i", 0.3709, 0.4768, 0.6185], ["H", "2i", 0.4427, 0.18, 0.1315], ["B", "2i", 0.1026, 0.865, 0.2158], ["B", "2i", 0.1034, 0.9455, 0.3459], ["B", "2i", 0.2324, 0.7061, 0.3511], ["B", "2i", 0.29, 0.9241, 0.116], ["B", "2i", 0.3474, 0.8297, 0.4183], ["B", "2i", 0.3487, 0.6906, 0.2085], ["B", "2i", 0.4089, 0.0419, 0.1833], ["B", "2i", 0.4635, 0.1982, 0.811], ["B", "2i", 0.4655, 0.1112, 0.6815], ["B", "2i", 0.5006, 0.6682, 0.3341]], "relaxed_in": "r²SCAN+rVV10", "starting_structure": "a measured one from the Crystallography Open Database"}, "values": {"electron_mass_mₑ": 2.0, "electron_masses_by_direction_mₑ": {"at 13° from the normal to the ac plane": 1.3, "at 11° from [111]": 1.5, "at 27° from [10−1]": 14}, "electron_density_of_states_mass_mₑ": 2.5, "effective_density_of_conduction_states_at_300_K_per_cm3": 1e+20, "conduction_bottom_at": "zone-boundary point k = (0.5, 0, −0.5)", "distance_to_the_next_conduction_band_eV": 0.13, "hole_mass_mₑ": 19, "hole_masses_by_direction_mₑ": {"at 16° from [1−10]": 8.4, "at 6° from c": 30, "at 12° from [110]": "over 50"}, "hole_density_of_states_mass_mₑ": 11, "effective_density_of_valence_states_at_300_K_per_cm3": 9.4e+20, "valence_top_at": "zone-boundary point k = (0, 0.5, 0.5)", "distance_to_the_next_valence_band_eV": 0.1}, "ground_state": {"method": "r²SCAN+rVV10", "program": "dft", "energy_above_hull_meV_per_atom": 102, "magnetic_order": "none"}, "notes_on_the_results": {"notes": ["Holes, whose edge lies at the zone-boundary point k = (0, 0.5, 0.5): 8.36 mₑ at 16° from [1−10], 29.6 at 6° from c and 120 at 12° from [110], with a harmonic mean of 18.5. Their density-of-states mass, with all bands and valleys, is 11.2 mₑ. At the edge's own wavevector, the next band lies 0.23 eV lower. Among the states within 0.1 eV of the edge, that vertical distance falls to about 0.10 eV.", "The remaining notes are on the crystal's structure and ground state.", "Its volume ends 8% smaller than in the measured structure from which it began. The calculation leaves out thermal and zero-point expansion."], "on_the_method": {"known_error": "We have no test on crystals of molecules or on bands as narrow as its holes', whose masses depend strongly on the functional, and whose real carriers often hop as small polarons."}}, "run_times": {"this_property": ["r²SCAN+rVV10 single point with band energies, 5 runs (64 atoms, 18 k-points): from 18 s (bands at 62 k-points) to 44 s (bands at 320 k-points) on 16 vCPUs (AMD EPYC), summing to 2.7 min.", "BoltzTraP2, band interpolation and Boltzmann transport (64 atoms, 4 bands, 499 irreducible k-points): 7 s on 4 vCPUs (AMD EPYC).", "Together these used 43 vCPU-minutes."]}}